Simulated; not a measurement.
{"material": "amorphous Sr₀.₇Hf₀.₃O₁.₃ on monolayer MoS₂", "family": "amorphous insulators on monolayer channels", "design": {"channel": "MoS2", "host": "Sr", "guest": "Hf", "share": 0.3, "nitrogen": 0}, "what": "one periodic stack of amorphous Sr₀.₇Hf₀.₃O₁.₃ and monolayer MoS₂, with two interfaces", "formula": "Hf14Mo12Sr33H8O65S24", "method": "A stack is periodic, with one perfect trigonal prismatic sheet of 12 formula units between the two faces of a film of the insulator. The film was melted and quenched alone by the learned potential PET-MAD, with every mass set to 25 u, and four hydrogens on each face, which extra anions balance (two H₂O in an oxide). Restraints kept it within 21 Å, the anions apart, and each hydrogen on an anion near its face. That potential, with D3's dispersion, laid the sheet on the film and set the stack's height. Then r²SCAN+rVV10 relaxed its atoms for up to about eight steps at Γ, and r²SCAN at one other k-point lined up the sheet and the film's middle by the potentials at their atoms. The insulator's edges are medians over 6 cells of the glass alone, which PET-MAD quenched and r²SCAN relaxed. They are from PBE0 with 1/ε∞ of exact exchange, in one snapshot of PET-MAD's zero-point and 300 K vibrations. The sheet is cut from the 2H crystal, as r²SCAN+rVV10 relaxes that. Its edges are the free sheet's in HSE06, each moved as spin–orbit coupling moves r²SCAN's. The code is our DFT code, but for the crystal, the spin–orbit shifts and the glass's ε∞, which are VASP's.", "check_against_measurements": {"summary": "This method failed its check, against 20 barriers for holes by photoemission on MoS₂ and WS₂ of one or more layers. A change of insulator was 1.31 eV off (root mean square), where 0.5 was allowed and predicting no change gives 1.28. The values were 1.0 eV off, and the worst, one each of TiO₂ and ZnO, 2.5 eV. Three changes of channel on silica were 0.95 eV off, against 0.57. Six conduction edges by internal photoemission were from 0.4 eV too low to 1.4 eV too high. These figures are from before hydrogen was tethered to the anions in the melt. The channel's gap, which the barrier for electrons subtracts, is unchecked, as are the density, the permittivity and the bonds.", "properties": {}}, "caveats": ["The barriers rest on the dipoles of the film's faces, which the potential and the assumed amount of hydrogen set, and the standard errors leave that out. The potential feels no long-range field, and nothing keeps a film unpolarised. So a stack's barriers are for the film's middle, between faces whose own can differ by 2 eV. An insulator that is grown on a sheet may meet it quite differently, and its screening of the sheet's gap isn't included.", "A stack has a gap if r²SCAN gives it over 0.3 eV at its one k-point. The others are averaged in, and the mean is unsound if they are the majority.", "By our own rule, a cell is partly crystallised if its cations' strongest Bragg peak is over half a perfect crystal's. Glassy ones have 0.15 to 0.4 of it, and some lie between.", "The hybrid's gaps of these glasses can miss those of real films by about 2 eV either way. Silica's is 9.9 eV against a measured 8.9 (Afanas'ev and Stesmans, 2000).", "The quick quench leaves defects in some films, such as molecules of water, or silicon with under four anions."], "this_stack": {"electron_barrier_ev": null, "hole_barrier_ev": null, "r2scan_gap_at_one_k_point_ev": 0.141}, "mean_of_all_stacks": {"electron_barrier_ev": null, "hole_barrier_ev": null, "percent_with_a_gap": 25.0}, "partly_crystallised": false, "strongest_bragg_peak_of_the_cations": 0.311, "closest_pair_across_without_hydrogen": {"atoms": "S–O", "angstrom": 3.0}, "hydrogens_on_no_anion": 0, "quench_ps": 14.7, "structure_from_learned_potential": {"lattice_angstrom": [[11.0, 0.0, 0.0], [-5.5, 9.526, 0.0], [0.0, 0.0, 25.722]], "sites_fractional": [["Mo", 0.1582, 0.6619, 0.056], ["S", 0.8266, 0.3299, 0.9938], ["S", 0.8225, 0.3254, 0.1141], ["Mo", 0.3243, 0.9945, 0.0548], ["S", 0.9916, 0.6609, 0.9955], ["S", 0.9912, 0.6608, 0.1165], ["Mo", 0.1564, 0.1597, 0.0558], ["S", 0.8252, 0.8264, 0.9961], ["S", 0.8265, 0.8311, 0.1162], ["Mo", 0.3239, 0.4937, 0.057], ["S", 0.9918, 0.1611, 0.9944], ["S", 0.9902, 0.161, 0.1159], ["Mo", 0.49, 0.8289, 0.0547], ["S", 0.16, 0.4947, 0.9963], ["S", 0.1556, 0.4938, 0.1165], ["Mo", 0.4912, 0.3267, 0.0555], ["S", 0.1566, 0.994, 0.9952], ["S", 0.1593, 0.9947, 0.1161], ["Mo", 0.6591, 0.661, 0.0568], ["S", 0.3226, 0.3273, 0.9964], ["S", 0.3244, 0.3258, 0.1166], ["Mo", 0.825, 0.9953, 0.0547], ["S", 0.49, 0.6595, 0.997], ["S", 0.4926, 0.6651, 0.1163], ["Mo", 0.6572, 0.1619, 0.0531], ["S", 0.3234, 0.8274, 0.9943], ["S", 0.3254, 0.8298, 0.1158], ["Mo", 0.8256, 0.4944, 0.0555], ["S", 0.4896, 0.1619, 0.9936], ["S", 0.4919, 0.1601, 0.1151], ["Mo", 0.9924, 0.8276, 0.0561], ["S", 0.6591, 0.4951, 0.9959], ["S", 0.6582, 0.4923, 0.1163], ["Mo", 0.9907, 0.3268, 0.055], ["S", 0.6581, 0.9935, 0.9935], ["S", 0.6566, 0.9968, 0.1131], ["O", 0.8201, 0.3698, 0.8198], ["Sr", 0.556, 0.2683, 0.8326], ["O", 0.3192, 0.4858, 0.4991], ["O", 0.1019, 0.2084, 0.8579], ["Hf", 0.4082, 0.8894, 0.4106], ["Hf", 0.1572, 0.1769, 0.3486], ["O", 0.5186, 0.8491, 0.5796], ["Sr", 0.2902, 0.4606, 0.8624], ["Sr", 0.7879, 0.0882, 0.415], ["O", 0.079, 0.154, 0.2786], ["O", 0.1443, 0.3544, 0.3604], ["O", 0.9501, 0.1452, 0.4874], ["O", 0.8922, 0.3586, 0.2383], ["O", 0.5632, 0.9662, 0.4658], ["Hf", 0.6553, 0.7558, 0.3712], ["Sr", 0.8245, 0.1181, 0.8567], ["O", 0.7341, 0.812, 0.4454], ["O", 0.0345, 0.5063, 0.5175], ["O", 0.2373, 0.0325, 0.3506], ["Sr", 0.4225, 0.9868, 0.5373], ["O", 0.8905, 0.6325, 0.5518], ["Sr", 0.1135, 0.3836, 0.2685], ["O", 0.6712, 0.969, 0.7164], ["O", 0.507, 0.0685, 0.3618], ["Sr", 0.3971, 0.6084, 0.6144], ["Sr", 0.3807, 0.8625, 0.8497], ["Sr", 0.5454, 0.7454, 0.7604], ["O", 0.2582, 0.6713, 0.6616], ["Sr", 0.8717, 0.9399, 0.7094], ["O", 0.1509, 0.1466, 0.6997], ["Sr", 0.026, 0.8024, 0.3824], ["Sr", 0.8987, 0.5844, 0.2625], ["Sr", 0.7603, 0.0294, 0.5608], ["O", 0.9405, 0.7591, 0.6663], ["O", 0.102, 0.8076, 0.8717], ["O", 0.8812, 0.6122, 0.4492], ["Hf", 0.946, 0.5572, 0.8468], ["O", 0.5752, 0.3652, 0.4278], ["O", 0.3467, 0.5396, 0.2311], ["Sr", 0.3725, 0.4724, 0.4019], ["O", 0.3673, 0.042, 0.4499], ["Sr", 0.7672, 0.2143, 0.7395], ["Hf", 0.5706, 0.2473, 0.6312], ["O", 0.6785, 0.38, 0.3125], ["O", 0.5169, 0.3763, 0.6047], ["O", 0.033, 0.8746, 0.4816], ["Sr", 0.5097, 0.728, 0.4973], ["O", 0.9758, 0.3967, 0.6863], ["Hf", 0.0839, 0.0777, 0.4697], ["O", 0.7737, 0.6645, 0.3553], ["O", 0.8552, 0.9165, 0.877], ["O", 0.6518, 0.3378, 0.6992], ["O", 0.7076, 0.9773, 0.2319], ["O", 0.3435, 0.8282, 0.7597], ["O", 0.659, 0.2041, 0.5722], ["Sr", 0.228, 0.9561, 0.7303], ["Sr", 0.0677, 0.9546, 0.5958], ["Sr", 0.0394, 0.6089, 0.6253], ["O", 0.2596, 0.2179, 0.4309], ["O", 0.4628, 0.6963, 0.8505], ["Sr", 0.7144, 0.6368, 0.6108], ["O", 0.073, 0.8296, 0.2725], ["Sr", 0.4791, 0.7854, 0.2701], ["O", 0.8192, 0.3318, 0.4158], ["Hf", 0.7695, 0.4689, 0.3796], ["Sr", 0.4217, 0.3445, 0.5142], ["O", 0.3456, 0.196, 0.7784], ["Hf", 0.0747, 0.704, 0.5049], ["O", 0.9353, 0.1242, 0.6282], ["O", 0.5946, 0.079, 0.8441], ["Sr", 0.1102, 0.337, 0.5453], ["O", 0.057, 0.9737, 0.7848], ["O", 0.8299, 0.8531, 0.5572], ["Sr", 0.5204, 0.4576, 0.2725], ["O", 0.0018, 0.6596, 0.7824], ["Hf", 0.8097, 0.728, 0.4964], ["O", 0.3967, 0.0749, 0.6477], ["Hf", 0.2708, 0.9271, 0.2946], ["Hf", 0.0554, 0.2671, 0.677], ["Hf", 0.9275, 0.8262, 0.8326], ["O", 0.2999, 0.7957, 0.3361], ["Sr", 0.8851, 0.9213, 0.2645], ["Sr", 0.4602, 0.8969, 0.6686], ["Hf", 0.4261, 0.1848, 0.3936], ["O", 0.5046, 0.6168, 0.3254], ["O", 0.4273, 0.9925, 0.247], ["O", 0.5621, 0.6134, 0.6847], ["Sr", 0.6409, 0.6808, 0.8952], ["O", 0.7163, 0.9284, 0.3339], ["O", 0.7349, 0.6644, 0.2327], ["O", 0.4688, 0.7381, 0.4058], ["O", 0.4842, 0.4169, 0.8851], ["O", 0.9998, 0.0298, 0.392], ["O", 0.2511, 0.4049, 0.7668], ["O", 0.2211, 0.3803, 0.6339], ["O", 0.1841, 0.8139, 0.5644], ["O", 0.2165, 0.751, 0.4459], ["O", 0.3747, 0.2987, 0.3393], ["O", 0.7691, 0.7526, 0.7823], ["O", 0.1865, 0.1512, 0.5367], ["Hf", 0.1579, 0.1906, 0.7789], ["Sr", 0.7936, 0.5859, 0.7295], ["Sr", 0.7738, 0.3921, 0.5036], ["O", 0.9646, 0.5627, 0.349], ["O", 0.9656, 0.177, 0.7548], ["Sr", 0.3992, 0.361, 0.6947], ["Sr", 0.1719, 0.5819, 0.7437], ["O", 0.8187, 0.622, 0.8695], ["O", 0.1144, 0.5415, 0.8762], ["O", 0.6217, 0.5833, 0.5202], ["Sr", 0.6582, 0.155, 0.2808], ["Sr", 0.0736, 0.4926, 0.4133], ["H", 0.8804, 0.3324, 0.2022], ["H", 0.7217, 0.6693, 0.196], ["H", 0.703, 0.9911, 0.1953], ["H", 0.342, 0.5385, 0.1938], ["H", 0.1422, 0.5806, 0.9107], ["H", 0.0841, 0.1318, 0.8807], ["H", 0.4675, 0.376, 0.9192], ["H", 0.0984, 0.823, 0.9084]]}, "structure_after_r2scan": {"lattice_angstrom": [[11.0, 0.0, 0.0], [-5.5, 9.526, 0.0], [0.0, 0.0, 25.722]], "sites_fractional": [["Mo", 0.1282, 0.6829, 0.0567], ["S", 0.7957, 0.3508, 0.9947], ["S", 0.7923, 0.3474, 0.1162], ["Mo", 0.294, 0.0154, 0.0559], ["S", 0.9623, 0.6823, 0.9958], ["S", 0.9617, 0.682, 0.1177], ["Mo", 0.1254, 0.1809, 0.0562], ["S", 0.7936, 0.8476, 0.9962], ["S", 0.7951, 0.8498, 0.1171], ["Mo", 0.294, 0.5153, 0.0571], ["S", 0.9594, 0.1817, 0.9951], ["S", 0.9592, 0.1812, 0.1169], ["Mo", 0.4609, 0.8502, 0.0558], ["S", 0.1283, 0.5157, 0.9964], ["S", 0.1268, 0.515, 0.1176], ["Mo", 0.4595, 0.3476, 0.0559], ["S", 0.1259, 0.0147, 0.9955], ["S", 0.1276, 0.0153, 0.117], ["Mo", 0.6277, 0.6823, 0.0573], ["S", 0.2913, 0.3483, 0.9961], ["S", 0.2929, 0.3466, 0.117], ["Mo", 0.7928, 0.0153, 0.0559], ["S", 0.4607, 0.6814, 0.996], ["S", 0.4617, 0.685, 0.1171], ["Mo", 0.627, 0.1824, 0.0548], ["S", 0.2938, 0.8485, 0.9951], ["S", 0.2952, 0.8504, 0.1172], ["Mo", 0.7958, 0.5163, 0.0565], ["S", 0.4595, 0.1817, 0.9944], ["S", 0.4609, 0.1815, 0.1164], ["Mo", 0.9609, 0.8478, 0.0565], ["S", 0.6293, 0.5164, 0.9967], ["S", 0.626, 0.5129, 0.1169], ["Mo", 0.9604, 0.3484, 0.0562], ["S", 0.6272, 0.0153, 0.9942], ["S", 0.6261, 0.0172, 0.116], ["O", 0.7542, 0.3854, 0.8021], ["Sr", 0.5126, 0.2465, 0.8361], ["O", 0.3459, 0.4758, 0.4896], ["O", 0.0787, 0.2035, 0.8592], ["Hf", 0.4367, 0.8778, 0.408], ["Hf", 0.1844, 0.1629, 0.3465], ["O", 0.5407, 0.84, 0.583], ["Sr", 0.2664, 0.4536, 0.8706], ["Sr", 0.8129, 0.0798, 0.4137], ["O", 0.1054, 0.145, 0.2765], ["O", 0.1682, 0.3377, 0.36], ["O", 0.976, 0.1261, 0.4851], ["O", 0.9178, 0.3474, 0.2346], ["O", 0.5902, 0.9542, 0.4663], ["Hf", 0.6942, 0.7487, 0.3712], ["Sr", 0.7721, 0.0477, 0.8301], ["O", 0.7595, 0.7962, 0.4472], ["O", 0.0546, 0.4867, 0.5139], ["O", 0.2694, 0.0222, 0.3442], ["Sr", 0.4409, 0.974, 0.5326], ["O", 0.9276, 0.6288, 0.5552], ["Sr", 0.1372, 0.3751, 0.2704], ["O", 0.6587, 0.9601, 0.7404], ["O", 0.5461, 0.06, 0.3612], ["Sr", 0.4229, 0.598, 0.6183], ["Sr", 0.3676, 0.867, 0.8496], ["Sr", 0.5206, 0.713, 0.761], ["O", 0.313, 0.6622, 0.6812], ["Sr", 0.8556, 0.939, 0.7069], ["O", 0.1418, 0.1764, 0.6991], ["Sr", 0.0654, 0.791, 0.3831], ["Sr", 0.9223, 0.5712, 0.262], ["Sr", 0.7804, 0.0061, 0.5572], ["O", 0.9612, 0.7778, 0.6727], ["O", 0.1258, 0.8484, 0.8769], ["O", 0.9083, 0.6008, 0.4499], ["Hf", 0.8982, 0.5273, 0.8454], ["O", 0.6029, 0.3566, 0.4231], ["O", 0.3716, 0.5308, 0.2324], ["Sr", 0.4024, 0.4623, 0.3975], ["O", 0.3891, 0.0255, 0.444], ["Sr", 0.7522, 0.2297, 0.7305], ["Hf", 0.5111, 0.239, 0.625], ["O", 0.7082, 0.3717, 0.3106], ["O", 0.4503, 0.3717, 0.6098], ["O", 0.0628, 0.8612, 0.4844], ["Sr", 0.5317, 0.7124, 0.4967], ["O", 0.9754, 0.4214, 0.6967], ["Hf", 0.1129, 0.0626, 0.4676], ["O", 0.8147, 0.6611, 0.3543], ["O", 0.8608, 0.9157, 0.8831], ["O", 0.6337, 0.338, 0.6843], ["O", 0.7372, 0.9643, 0.2284], ["O", 0.3192, 0.846, 0.7604], ["O", 0.5973, 0.2223, 0.5607], ["Sr", 0.1939, 0.9538, 0.7279], ["Sr", 0.1004, 0.9241, 0.5919], ["Sr", 0.0875, 0.5872, 0.6246], ["O", 0.2877, 0.203, 0.4275], ["O", 0.4418, 0.6925, 0.8519], ["Sr", 0.7442, 0.6225, 0.6129], ["O", 0.1027, 0.8156, 0.2643], ["Sr", 0.5131, 0.7767, 0.2727], ["O", 0.8453, 0.3209, 0.415], ["Hf", 0.7996, 0.4592, 0.3783], ["Sr", 0.4495, 0.3312, 0.5086], ["O", 0.3191, 0.1923, 0.7781], ["Hf", 0.1009, 0.6851, 0.5044], ["O", 0.8809, 0.1296, 0.6388], ["O", 0.5804, 0.0796, 0.8544], ["Sr", 0.1433, 0.3287, 0.5378], ["O", 0.0223, 0.9761, 0.7836], ["O", 0.8534, 0.839, 0.5599], ["Sr", 0.5471, 0.4464, 0.2703], ["O", 0.9839, 0.6734, 0.7945], ["Hf", 0.8379, 0.7156, 0.4979], ["O", 0.3605, 0.0513, 0.6469], ["Hf", 0.2973, 0.914, 0.2886], ["Hf", 0.0364, 0.2785, 0.6765], ["Hf", 0.9338, 0.826, 0.8368], ["O", 0.3287, 0.7889, 0.3336], ["Sr", 0.9151, 0.9093, 0.2646], ["Sr", 0.4627, 0.9021, 0.6761], ["Hf", 0.4564, 0.1738, 0.3889], ["O", 0.5452, 0.6097, 0.3249], ["O", 0.4605, 0.9826, 0.2433], ["O", 0.5957, 0.617, 0.6892], ["Sr", 0.6349, 0.6791, 0.8896], ["O", 0.7487, 0.9183, 0.3323], ["O", 0.7639, 0.6541, 0.2291], ["O", 0.5042, 0.7327, 0.4033], ["O", 0.4669, 0.4149, 0.8874], ["O", 0.03, 0.0089, 0.3898], ["O", 0.2492, 0.4148, 0.7761], ["O", 0.1739, 0.4062, 0.6253], ["O", 0.2181, 0.7872, 0.5644], ["O", 0.2456, 0.7374, 0.4452], ["O", 0.4007, 0.2871, 0.3357], ["O", 0.7475, 0.7314, 0.7977], ["O", 0.2135, 0.1343, 0.5351], ["Hf", 0.1351, 0.1977, 0.7805], ["Sr", 0.788, 0.5843, 0.7312], ["Sr", 0.7935, 0.3826, 0.5023], ["O", 0.9958, 0.5493, 0.3477], ["O", 0.9504, 0.1911, 0.7551], ["Sr", 0.3963, 0.3708, 0.7064], ["Sr", 0.1671, 0.5913, 0.7552], ["O", 0.8264, 0.624, 0.8849], ["O", 0.0777, 0.5255, 0.8709], ["O", 0.6536, 0.5652, 0.5226], ["Sr", 0.6908, 0.1457, 0.2804], ["Sr", 0.1013, 0.4765, 0.4138], ["H", 0.9106, 0.3144, 0.1994], ["H", 0.7399, 0.6692, 0.1948], ["H", 0.7245, 0.9813, 0.1927], ["H", 0.3629, 0.5324, 0.1952], ["H", 0.1178, 0.603, 0.8954], ["H", 0.0308, 0.1147, 0.878], ["H", 0.4689, 0.3828, 0.922], ["H", 0.1359, 0.8952, 0.9097]]}, "definitions": "The barrier for holes is the channel's valence edge less the insulator's, and that for electrons is the insulator's conduction edge less the channel's. By our own rule, the glass's valence edge passes over one filled level for every 20 anions, which in oxides usually puts it 0.2 to 0.7 eV under the highest, and with nitrogen can put it further. Its conduction edge passes over up to as many empty levels that are spread over fewer than ten atoms.", "notes_on_the_results": {"why_null": "Most of this design's stacks have no gap, so charge can cross their interfaces and pin the line-up. The mean barriers are left null, as are those of each stack with no gap."}, "run_times": ["r²SCAN and HSE06 on the channel in our DFT code, 2 runs (3 to 12 atoms): 8 to 30 s each on 16 vCPUs (AMD EPYC, Intel Xeon).", "melt, quench and vibrations of the glass with PET-MAD, 6 runs (99 atoms): 1,727 to 2,499 s each on 4 vCPUs (AMD EPYC).", "r²SCAN relaxation of the glass in our DFT code, 6 runs (99 atoms): 224 to 1,028 s each on 16 vCPUs (AMD EPYC, Intel Xeon).", "levels of the glass in our DFT code, once with HSE06 and twice with dielectric-dependent PBE0, 6 runs (99 atoms): 492 to 1,170 s each on 16 vCPUs (AMD EPYC, Intel Xeon).", "melt and quench of the film with PET-MAD, 16 runs (120 atoms): 1,386 to 1,909 s each on 4 vCPUs (AMD EPYC).", "relaxation of the sheet on the film with PET-MAD and D3, 16 runs (156 atoms): 379 to 689 s each on 4 vCPUs (AMD EPYC).", "r²SCAN+rVV10 relaxation of the stack in our DFT code, 16 runs (156 atoms): 99 to 565 s each on 16 vCPUs (AMD EPYC, Intel Xeon)."]}